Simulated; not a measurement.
{"series": "Fluorite oxides, in a cell of 32 formula units, as a (111) film at -3% strain", "what_changes": "the host", "about": "These values are gathered from the members' own records, and the series may have further members that aren't given here. A pair of members is compared in the methods that have both. The methods disagree on it if two put it in opposite orders, each by more than any stated margin, and it's otherwise too close to tell if one is within that margin. Signs are counted likewise. A percentage is null where the mean size is within the margin. Agreement between methods doesn't show that they're right.", "quantities": [{"quantity": "the monoclinic (P2₁/c) phase's energy over that of the polar phase in the film's named orientation, in meV per formula unit", "methods_and_checks": ["DFT, from structures that the learned potential PET-MAD proposed. Each semilocal functional has its own relaxations, and any other method is a single point on those of r²SCAN+rVV10. A film is a bulk cell, strained from its own composition's stress-free polar phase. This phase takes its lowest orientation on that plane in r²SCAN+rVV10, while the polar one that it's set against isn't turned. The other methods mostly keep that orientation, which needn't be their lowest. The nearest checks against measurements follow, for r²SCAN+rVV10. The tetragonal phase's energy over the monoclinic's at 0 K, against the heats of that change in hot HfO2 and ZrO2: 28% too high on 2 values (mark 30%); the change is 98% off. This missed our marks. Whether the dopants with which one lab found a high remanent polarisation (Y, La, Sr, Ba, Nd, Sm and Er) favour polar over monoclinic HfO2, at 6.25%, more than those with a low one (Al, Ga, In, Mg, Co and Ni): 42 of 42 pairs go the right way. This met our marks. The order within either group wasn't tested. Which way HfO2's phases move with more Y, Sr, Ba, Mg or Ce, against experiment: 5 of 6 go the right way. This met our marks. The wrong one is Mg's."], "members": [{"member": "Hf0.5Zr0.5O2", "note": "No value, as the monoclinic phase distorted past our own limits for counting it as that phase."}, {"member": "HfO2", "note": "Its own record lists a doubt. The cell that is listed as the monoclinic phase is strongly distorted, and lies 42% of the way to the tetragonal phase.", "r²SCAN": -30.7, "PBEsol": -22.3, "LDA": -6.4, "HSE06": -49.2}, {"member": "ZrO2", "note": "Its own record lists a doubt. In r²SCAN, the monoclinic phase relaxed to a structure nearer to the tetragonal phase. In PBEsol, the monoclinic phase relaxed to a structure nearer to the tetragonal phase.", "r²SCAN+rVV10": 10.6, "LDA": 13.6, "HSE06": -9.3}]}, {"quantity": "the tetragonal (P4₂/nmc) phase's energy over that of the polar phase in the film's named orientation, in meV per formula unit", "methods_and_checks": ["DFT, from structures that the learned potential PET-MAD proposed. Each semilocal functional has its own relaxations, and any other method is a single point on those of r²SCAN+rVV10. A film is a bulk cell, strained from its own composition's stress-free polar phase. This phase takes its lowest orientation on that plane in r²SCAN+rVV10, while the polar one that it's set against isn't turned. The other methods mostly keep that orientation, which needn't be their lowest. The nearest checks against measurements follow, for r²SCAN+rVV10. The tetragonal phase's energy over the monoclinic's at 0 K, against the heats of that change in hot HfO2 and ZrO2: 28% too high on 2 values (mark 30%); the change is 98% off. This missed our marks. Whether the dopants with which one lab found a high remanent polarisation (Y, La, Sr, Ba, Nd, Sm and Er) favour polar over monoclinic HfO2, at 6.25%, more than those with a low one (Al, Ga, In, Mg, Co and Ni): 42 of 42 pairs go the right way. This met our marks. The order within either group wasn't tested. Which way HfO2's phases move with more Y, Sr, Ba, Mg or Ce, against experiment: 5 of 6 go the right way. This met our marks. The wrong one is Mg's."], "members": [{"member": "Hf0.5Zr0.5O2", "note": "Its own record lists a doubt. The cell that is listed as tetragonal is so only on average. It has distorted with the cell's own period, and only 0% of the Hf and Zr that could have eight bonds keep them. An undistorted tetragonal phase would lie higher.", "r²SCAN+rVV10": -19.6, "r²SCAN": -33.0, "PBEsol": -30.9, "LDA": -17.6, "HSE06": -49.5}, {"member": "HfO2", "note": "Its own record lists a doubt. The cell that is listed as tetragonal is so only on average. It has distorted with the cell's own period, and only 0% of the Hf and Zr that could have eight bonds keep them. An undistorted tetragonal phase would lie higher.", "r²SCAN+rVV10": -7.5, "PBEsol": -21.9, "LDA": -5.9, "HSE06": -54.3}, {"member": "ZrO2", "note": "Its own record lists a doubt. The cell that is listed as tetragonal is so only on average. It has distorted with the cell's own period, and only 0% of the Hf and Zr that could have eight bonds keep them. An undistorted tetragonal phase would lie higher.", "r²SCAN+rVV10": -32.5, "r²SCAN": -43.3, "PBEsol": -40.7, "LDA": -35.5, "HSE06": -47.2}]}, {"quantity": "the best-oriented polar phase's energy over that of the polar phase in the film's named orientation, in meV per formula unit", "methods_and_checks": ["DFT, from structures that the learned potential PET-MAD proposed. Each semilocal functional has its own relaxations, and any other method is a single point on those of r²SCAN+rVV10. A film is a bulk cell, strained from its own composition's stress-free polar phase. This phase takes its lowest orientation on that plane in r²SCAN+rVV10, while the polar one that it's set against isn't turned. The other methods mostly keep that orientation, which needn't be their lowest. The nearest checks against measurements follow, for r²SCAN+rVV10. The tetragonal phase's energy over the monoclinic's at 0 K, against the heats of that change in hot HfO2 and ZrO2: 28% too high on 2 values (mark 30%); the change is 98% off. This missed our marks. Whether the dopants with which one lab found a high remanent polarisation (Y, La, Sr, Ba, Nd, Sm and Er) favour polar over monoclinic HfO2, at 6.25%, more than those with a low one (Al, Ga, In, Mg, Co and Ni): 42 of 42 pairs go the right way. This met our marks. The order within either group wasn't tested. Which way HfO2's phases move with more Y, Sr, Ba, Mg or Ce, against experiment: 5 of 6 go the right way. This met our marks. The wrong one is Mg's."], "members": [{"member": "Hf0.5Zr0.5O2", "r²SCAN+rVV10": -0.8, "r²SCAN": -0.8, "PBEsol": -0.7, "LDA": -0.7, "HSE06": -0.9}, {"member": "HfO2", "r²SCAN+rVV10": -0.9, "r²SCAN": -1.0, "PBEsol": -0.8, "LDA": -0.8, "HSE06": -1.1}, {"member": "ZrO2", "r²SCAN+rVV10": -0.8, "r²SCAN": -0.8, "PBEsol": -0.7, "LDA": -0.6, "HSE06": -0.7}], "agreement": {"margin": 2.0, "all methods": {"on_each_member's_sign": {"agree": 0, "disagree": 0, "too_close_to_tell": 3}, "on_each_pair's_order": {"agree": 0, "disagree": 0, "too_close_to_tell": 3}}, "r²SCAN against r²SCAN+rVV10": {"on_each_member's_sign": {"agree": 0, "disagree": 0, "too_close_to_tell": 3}, "on_each_pair's_order": {"agree": 0, "disagree": 0, "too_close_to_tell": 3}, "mean_difference": -0.0333, "mean_absolute_difference_as_percent_of_the_mean_size": null, "mean_absolute_difference_in_changes_between_members_as_percent_of_their_mean_size": null}, "PBEsol against r²SCAN+rVV10": {"on_each_member's_sign": {"agree": 0, "disagree": 0, "too_close_to_tell": 3}, "on_each_pair's_order": {"agree": 0, "disagree": 0, "too_close_to_tell": 3}, "mean_difference": 0.1, "mean_absolute_difference_as_percent_of_the_mean_size": null, "mean_absolute_difference_in_changes_between_members_as_percent_of_their_mean_size": null}, "LDA against r²SCAN+rVV10": {"on_each_member's_sign": {"agree": 0, "disagree": 0, "too_close_to_tell": 3}, "on_each_pair's_order": {"agree": 0, "disagree": 0, "too_close_to_tell": 3}, "mean_difference": 0.133, "mean_absolute_difference_as_percent_of_the_mean_size": null, "mean_absolute_difference_in_changes_between_members_as_percent_of_their_mean_size": null}, "HSE06 against r²SCAN+rVV10": {"on_each_member's_sign": {"agree": 0, "disagree": 0, "too_close_to_tell": 3}, "on_each_pair's_order": {"agree": 0, "disagree": 0, "too_close_to_tell": 3}, "mean_difference": -0.0667, "mean_absolute_difference_as_percent_of_the_mean_size": null, "mean_absolute_difference_in_changes_between_members_as_percent_of_their_mean_size": null}}}, {"quantity": "the polar phase's gap, in eV", "methods_and_checks": ["DFT, from structures that the learned potential PET-MAD proposed. Each semilocal functional has its own relaxations, and any other method is a single point on those of r²SCAN+rVV10. A film is a bulk cell, strained from its own composition's stress-free polar phase. The gap counts a defect's level. The nearest checks against measurements follow. The HSE06 gap, against a film of Hf0.5Zr0.5O2: 6% too high on 1 value (mark 10%). This met our marks."], "members": [{"member": "Hf0.5Zr0.5O2", "r²SCAN+rVV10": 4.58, "r²SCAN": 4.57, "PBEsol": 4.02, "LDA": 4.03, "HSE06": 5.72}, {"member": "HfO2", "r²SCAN+rVV10": 4.94, "r²SCAN": 4.95, "PBEsol": 4.33, "LDA": 4.3, "HSE06": 6.1}, {"member": "ZrO2", "r²SCAN+rVV10": 4.46, "r²SCAN": 4.45, "PBEsol": 3.91, "LDA": 3.95, "HSE06": 5.58}], "agreement": {"margin": 0.03, "all methods": {"on_each_member's_sign": {"agree": 3, "disagree": 0}, "on_each_pair's_order": {"agree": 3, "disagree": 0}}, "r²SCAN against r²SCAN+rVV10": {"on_each_member's_sign": {"agree": 3, "disagree": 0}, "on_each_pair's_order": {"agree": 3, "disagree": 0}, "mean_difference": -0.00333, "mean_absolute_difference_as_percent_of_the_mean_size": 0.2, "mean_absolute_difference_in_changes_between_members_as_percent_of_their_mean_size": 4.2}, "PBEsol against r²SCAN+rVV10": {"on_each_member's_sign": {"agree": 3, "disagree": 0}, "on_each_pair's_order": {"agree": 3, "disagree": 0}, "mean_difference": -0.573, "mean_absolute_difference_as_percent_of_the_mean_size": 12.3, "mean_absolute_difference_in_changes_between_members_as_percent_of_their_mean_size": 12.5}, "LDA against r²SCAN+rVV10": {"on_each_member's_sign": {"agree": 3, "disagree": 0}, "on_each_pair's_order": {"agree": 3, "disagree": 0}, "mean_difference": -0.567, "mean_absolute_difference_as_percent_of_the_mean_size": 12.2, "mean_absolute_difference_in_changes_between_members_as_percent_of_their_mean_size": 27.1}, "HSE06 against r²SCAN+rVV10": {"on_each_member's_sign": {"agree": 3, "disagree": 0}, "on_each_pair's_order": {"agree": 3, "disagree": 0}, "mean_difference": 1.14, "mean_absolute_difference_as_percent_of_the_mean_size": 24.5, "mean_absolute_difference_in_changes_between_members_as_percent_of_their_mean_size": 8.3}}}, {"quantity": "the barrier to uniform reversal by the tetragonal structure, in meV per formula unit", "methods_and_checks": ["DFT, from structures that the learned potential PET-MAD proposed. Each semilocal functional has its own relaxations, and any other method is a single point on those of r²SCAN+rVV10. A film is a bulk cell, strained from its own composition's stress-free polar phase. A barrier is its top over the starting state, so it leaves out the larger climb from any lower structure on the way. Barriers have no measured values. The nearest checks against measurements follow, for r²SCAN+rVV10. The steepest slope of a uniform reversal's energy against its polarisation, on the route where it's least, against the coercive fields along c of (111) HfO2 films with Ce, Y or Zr: 7.7 times as large on 5 values (mark 50%). This missed our marks. Films switch by nuclei and moving walls."], "members": [{"member": "Hf0.5Zr0.5O2", "r²SCAN+rVV10": 40.1, "r²SCAN": 33.7, "PBEsol": 36.1, "LDA": 56.8, "HSE06": 26.6}, {"member": "HfO2", "r²SCAN+rVV10": 49.3, "r²SCAN": 40.6, "PBEsol": 43.7, "LDA": 49.8, "HSE06": 28.6}, {"member": "ZrO2", "note": "Its own record lists a doubt. In r²SCAN+rVV10 the band by the tetragonal structure passes through a structure 24 meV per formula unit below both polar states. The barrier that is given counts from the start, and the climb out of that structure is larger.", "r²SCAN+rVV10": 23.6, "r²SCAN": 18.8, "PBEsol": 21.7, "LDA": 22.8, "HSE06": 15.5}], "agreement": {"margin": 2.0, "all methods": {"on_each_member's_sign": {"agree": 3, "disagree": 0}, "on_each_pair's_order": {"agree": 2, "disagree": 1}}, "r²SCAN against r²SCAN+rVV10": {"on_each_member's_sign": {"agree": 3, "disagree": 0}, "on_each_pair's_order": {"agree": 3, "disagree": 0}, "mean_difference": -6.63, "mean_absolute_difference_as_percent_of_the_mean_size": 17.6, "mean_absolute_difference_in_changes_between_members_as_percent_of_their_mean_size": 15.2}, "PBEsol against r²SCAN+rVV10": {"on_each_member's_sign": {"agree": 3, "disagree": 0}, "on_each_pair's_order": {"agree": 3, "disagree": 0}, "mean_difference": -3.83, "mean_absolute_difference_as_percent_of_the_mean_size": 10.2, "mean_absolute_difference_in_changes_between_members_as_percent_of_their_mean_size": 14.4}, "LDA against r²SCAN+rVV10": {"on_each_member's_sign": {"agree": 3, "disagree": 0}, "on_each_pair's_order": {"agree": 2, "disagree": 1}, "mean_difference": 5.47, "mean_absolute_difference_as_percent_of_the_mean_size": 15.9, "mean_absolute_difference_in_changes_between_members_as_percent_of_their_mean_size": 68.1}, "HSE06 against r²SCAN+rVV10": {"on_each_member's_sign": {"agree": 3, "disagree": 0}, "on_each_pair's_order": {"agree": 2, "disagree": 0, "too_close_to_tell": 1}, "mean_difference": -14.1, "mean_absolute_difference_as_percent_of_the_mean_size": 37.4, "mean_absolute_difference_in_changes_between_members_as_percent_of_their_mean_size": 49.0}}}, {"quantity": "the barrier to uniform reversal across the cation planes, in meV per formula unit", "methods_and_checks": ["DFT, from structures that the learned potential PET-MAD proposed. Each semilocal functional has its own relaxations, and any other method is a single point on those of r²SCAN+rVV10. A film is a bulk cell, strained from its own composition's stress-free polar phase. A barrier is its top over the starting state, so it leaves out the larger climb from any lower structure on the way. Barriers have no measured values. The nearest checks against measurements follow, for r²SCAN+rVV10. The steepest slope of a uniform reversal's energy against its polarisation, on the route where it's least, against the coercive fields along c of (111) HfO2 films with Ce, Y or Zr: 7.7 times as large on 5 values (mark 50%). This missed our marks. Films switch by nuclei and moving walls."], "members": [{"member": "Hf0.5Zr0.5O2", "r²SCAN+rVV10": 114.7, "r²SCAN": 130.1, "PBEsol": 117.6, "LDA": 111.1, "HSE06": 144.0}, {"member": "HfO2", "r²SCAN+rVV10": 137.5, "r²SCAN": 152.5, "PBEsol": 142.1, "LDA": 136.9, "HSE06": 164.3}, {"member": "ZrO2", "r²SCAN+rVV10": 98.9, "r²SCAN": 113.3, "PBEsol": 106.4, "LDA": 100.8, "HSE06": 133.9}], "agreement": {"margin": 2.0, "all methods": {"on_each_member's_sign": {"agree": 3, "disagree": 0}, "on_each_pair's_order": {"agree": 3, "disagree": 0}}, "r²SCAN against r²SCAN+rVV10": {"on_each_member's_sign": {"agree": 3, "disagree": 0}, "on_each_pair's_order": {"agree": 3, "disagree": 0}, "mean_difference": 14.9, "mean_absolute_difference_as_percent_of_the_mean_size": 12.8, "mean_absolute_difference_in_changes_between_members_as_percent_of_their_mean_size": 2.6}, "PBEsol against r²SCAN+rVV10": {"on_each_member's_sign": {"agree": 3, "disagree": 0}, "on_each_pair's_order": {"agree": 3, "disagree": 0}, "mean_difference": 5.0, "mean_absolute_difference_as_percent_of_the_mean_size": 4.3, "mean_absolute_difference_in_changes_between_members_as_percent_of_their_mean_size": 11.9}, "LDA against r²SCAN+rVV10": {"on_each_member's_sign": {"agree": 3, "disagree": 0}, "on_each_pair's_order": {"agree": 3, "disagree": 0}, "mean_difference": -0.767, "mean_absolute_difference_as_percent_of_the_mean_size": 1.7, "mean_absolute_difference_in_changes_between_members_as_percent_of_their_mean_size": 14.2}, "HSE06 against r²SCAN+rVV10": {"on_each_member's_sign": {"agree": 3, "disagree": 0}, "on_each_pair's_order": {"agree": 3, "disagree": 0}, "mean_difference": 30.4, "mean_absolute_difference_as_percent_of_the_mean_size": 25.9, "mean_absolute_difference_in_changes_between_members_as_percent_of_their_mean_size": 21.2}}}, {"quantity": "the barrier on the lowest free path found, in meV per formula unit", "methods_and_checks": ["DFT, from structures that the learned potential PET-MAD proposed. Each semilocal functional has its own relaxations, and any other method is a single point on those of r²SCAN+rVV10. A film is a bulk cell, strained from its own composition's stress-free polar phase. A barrier is its top over the starting state, so it leaves out the larger climb from any lower structure on the way. On a free path the rows of atoms needn't reverse in step, so its barrier depends on the cell's size. The main method is r²SCAN+rVV10. The other methods have only the saddle that is highest in the main one. Barriers have no measured values. The nearest checks against measurements follow, for r²SCAN+rVV10. The steepest slope of a uniform reversal's energy against its polarisation, on the route where it's least, against the coercive fields along c of (111) HfO2 films with Ce, Y or Zr: 7.7 times as large on 5 values (mark 50%). This missed our marks. Films switch by nuclei and moving walls."], "members": [{"member": "Hf0.5Zr0.5O2", "note": "Its own record lists a doubt. In PET-MAD the free path passes through a structure 26 meV per formula unit below both polar states. The barrier that is given counts from the start, and the climb out of that structure is larger.", "r²SCAN+rVV10": 20.1, "r²SCAN": 22.0, "PBEsol": 19.9, "LDA": 20.0}, {"member": "HfO2", "note": "Its own record lists a doubt. In PET-MAD the free path passes through a structure 25 meV per formula unit below both polar states. The barrier that is given counts from the start, and the climb out of that structure is larger.", "r²SCAN+rVV10": 20.8, "r²SCAN": 22.5, "PBEsol": 20.5, "LDA": 20.7, "HSE06": 23.1}, {"member": "ZrO2", "note": "Its own record lists a doubt. In PET-MAD the free path passes through a structure 22 meV per formula unit below both polar states. The barrier that is given counts from the start, and the climb out of that structure is larger.", "r²SCAN+rVV10": 15.6, "r²SCAN": 17.7, "PBEsol": 15.9, "LDA": 16.1}]}, {"quantity": "the polarisation that reverses by the tetragonal structure, in μC/cm²", "methods_and_checks": ["DFT, from structures that the learned potential PET-MAD proposed. Each semilocal functional has its own relaxations, and any other method is a single point on those of r²SCAN+rVV10. A film is a bulk cell, strained from its own composition's stress-free polar phase. The nearest checks against measurements follow, for r²SCAN+rVV10. The polarisation by the tetragonal route, against spontaneous ones inferred from Y-doped HfO2 films: 12% off on 3 values (mark 20%). This met our marks. That polarisation, against √3 times the remanent one of (111) HfO2 films with Ce, Y or Zr: 2.1 times as large on 5 values (mark 20%); the changes are 46% off; 2 of 2 go the right way. This missed our marks. A remanent value counts only the part of a film that is polar and switches."], "members": [{"member": "Hf0.5Zr0.5O2", "r²SCAN+rVV10": 60.0, "r²SCAN": 57.9, "PBEsol": 60.2, "LDA": 62.5}, {"member": "HfO2", "r²SCAN+rVV10": 60.0, "r²SCAN": 57.7, "PBEsol": 60.0, "LDA": 62.5}, {"member": "ZrO2", "r²SCAN+rVV10": 60.2, "r²SCAN": 57.9, "PBEsol": 60.5, "LDA": 62.5}], "agreement": {"margin": 0.3, "all methods": {"on_each_member's_sign": {"agree": 3, "disagree": 0}, "on_each_pair's_order": {"agree": 0, "disagree": 0, "too_close_to_tell": 3}}, "r²SCAN against r²SCAN+rVV10": {"on_each_member's_sign": {"agree": 3, "disagree": 0}, "on_each_pair's_order": {"agree": 0, "disagree": 0, "too_close_to_tell": 3}, "mean_difference": -2.23, "mean_absolute_difference_as_percent_of_the_mean_size": 3.7, "mean_absolute_difference_in_changes_between_members_as_percent_of_their_mean_size": null}, "PBEsol against r²SCAN+rVV10": {"on_each_member's_sign": {"agree": 3, "disagree": 0}, "on_each_pair's_order": {"agree": 0, "disagree": 0, "too_close_to_tell": 3}, "mean_difference": 0.167, "mean_absolute_difference_as_percent_of_the_mean_size": 0.3, "mean_absolute_difference_in_changes_between_members_as_percent_of_their_mean_size": null}, "LDA against r²SCAN+rVV10": {"on_each_member's_sign": {"agree": 3, "disagree": 0}, "on_each_pair's_order": {"agree": 0, "disagree": 0, "too_close_to_tell": 3}, "mean_difference": 2.43, "mean_absolute_difference_as_percent_of_the_mean_size": 4.1, "mean_absolute_difference_in_changes_between_members_as_percent_of_their_mean_size": null}}}, {"quantity": "the polarisation that reverses across the cation planes, in μC/cm²", "methods_and_checks": ["DFT, from structures that the learned potential PET-MAD proposed. Each semilocal functional has its own relaxations, and any other method is a single point on those of r²SCAN+rVV10. A film is a bulk cell, strained from its own composition's stress-free polar phase. The nearest checks against measurements follow, for r²SCAN+rVV10. The polarisation by the tetragonal route, against spontaneous ones inferred from Y-doped HfO2 films: 12% off on 3 values (mark 20%). This met our marks. That polarisation, against √3 times the remanent one of (111) HfO2 films with Ce, Y or Zr: 2.1 times as large on 5 values (mark 20%); the changes are 46% off; 2 of 2 go the right way. This missed our marks. A remanent value counts only the part of a film that is polar and switches."], "members": [{"member": "Hf0.5Zr0.5O2", "r²SCAN+rVV10": 64.4, "r²SCAN": 65.9, "PBEsol": 64.4, "LDA": 64.1}, {"member": "HfO2", "r²SCAN+rVV10": 65.4, "r²SCAN": 66.9, "PBEsol": 65.4, "LDA": 65.0}, {"member": "ZrO2", "r²SCAN+rVV10": 63.1, "r²SCAN": 64.7, "PBEsol": 63.4, "LDA": 63.2}], "agreement": {"margin": 0.3, "all methods": {"on_each_member's_sign": {"agree": 3, "disagree": 0}, "on_each_pair's_order": {"agree": 3, "disagree": 0}}, "r²SCAN against r²SCAN+rVV10": {"on_each_member's_sign": {"agree": 3, "disagree": 0}, "on_each_pair's_order": {"agree": 3, "disagree": 0}, "mean_difference": 1.53, "mean_absolute_difference_as_percent_of_the_mean_size": 2.4, "mean_absolute_difference_in_changes_between_members_as_percent_of_their_mean_size": 4.3}, "PBEsol against r²SCAN+rVV10": {"on_each_member's_sign": {"agree": 3, "disagree": 0}, "on_each_pair's_order": {"agree": 3, "disagree": 0}, "mean_difference": 0.1, "mean_absolute_difference_as_percent_of_the_mean_size": 0.2, "mean_absolute_difference_in_changes_between_members_as_percent_of_their_mean_size": 13.0}, "LDA against r²SCAN+rVV10": {"on_each_member's_sign": {"agree": 3, "disagree": 0}, "on_each_pair's_order": {"agree": 3, "disagree": 0}, "mean_difference": -0.2, "mean_absolute_difference_as_percent_of_the_mean_size": 0.4, "mean_absolute_difference_in_changes_between_members_as_percent_of_their_mean_size": 21.7}}}]}